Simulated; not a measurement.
{"formula": "HfZr2NiPd3As4", "space_group": "Pm", "property": "relaxed structure and formation energy", "method": {"name": "r²SCAN", "program": "dft", "known_error": "On compounds other than oxides and halides in our tests, it missed measured formation enthalpies by 0.06 eV per atom and volumes by 1.6% on average. Its competing phases and elements may have used any of our builds. Put on one zero, their energies agreed within 0.13 meV per atom in nine of ten, but about one magnetic run in fifty ended in another state."}, "notes": ["A learned potential took the relaxation's first steps, and DFT finished it. No distortion of lower symmetry was looked for, except any that an order of spins or orbitals brings, so the crystal may be unstable against one.", "The values with spin–orbit coupling rest on a further run, with no atom moved. All the others leave it out.", "The hull is built from a list of measured and predicted phases of these elements, in the same method. Most of those were relaxed by a learned potential and then loosely by DFT, which in a few left the potential's cell as it was.", "In our tests the cohesive energies of 22 transition metals missed by 0.4 eV per atom on average, and a compound carries its elements' errors in proportion.", "The states at the Fermi level are averaged over about 0.1 eV.", "A label such as Zr1 counts that element's sites, in the structure's order.", "The formation energy is relative to hcp Hf, ω-Zr (lower in r²SCAN than its usual form), ferromagnetic fcc Ni, fcc Pd (ferromagnetic in r²SCAN, unlike the real metal; the moments lower that metal by about 10 meV per Pd atom) and black As (not its usual form).", "Our list of phases has no other structure of this formula, so none was compared."], "values": {"formation_energy_eV_per_atom": -0.881, "energy_above_hull_meV_per_atom": 17, "cohesive_energy_eV_per_atom": 5.08, "band_gap_eV": 0.0, "states_at_fermi_level_per_eV_per_atom": 0.13, "unenhanced_sommerfeld_coefficient_mJ_per_K2_per_mol_of_atoms": 0.3, "density_g_per_cm3": 8.91, "volume_Å3_per_atom": 17.6, "magnetic_order": "none", "formation_energy_with_spin_orbit_eV_per_atom": -0.879, "band_gap_with_spin_orbit_eV": 0.0, "states_at_fermi_level_with_spin_orbit_per_eV_per_atom": 0.13, "dimensions_of_bonding": 3, "is_polar": true, "nearest_neighbours_Å": {"Ni–As": 2.4, "Pd–As": 2.45, "Zr–As": 2.64, "Hf–As": 2.71}, "neighbours": {"Hf": "5 As (2 at 2.71, 1 at 2.80 and 2 at 2.83 Å), 4 Pd (1 at 2.83, 2 at 3.09 and 1 at 3.15 Å), 2 Ni at 2.88 Å and 2 Zr at 3.49 Å [1 more As at 3.55 Å]", "Zr1": "5 As (2 at 2.78, 1 at 2.82 and 2 at 2.94 Å), 1 Ni at 2.85 Å, 5 Pd (4 at 2.94 and 1 at 3.25 Å), 2 Zr at 3.41 and 3.53 Å and 2 Hf at 3.49 Å", "Zr2": "5 As (1 at 2.64, 2 at 2.71 and 2 at 2.86 Å), 5 Pd (1 at 3.00, 2 at 3.03 and 2 at 3.12 Å), 1 Ni at 3.19 Å and 2 Zr at 3.41 and 3.53 Å", "Ni": "4 As (1 at 2.40, 2 at 2.42 and 1 at 2.61 Å), 2 Pd at 2.71 Å, 2 Zr at 2.85 and 3.19 Å and 2 Hf at 2.88 Å [NiAs₄ tetrahedron, angles 99 to 117°]", "Pd1": "4 As (2 at 2.57, 1 at 2.64 and 1 at 2.73 Å), 2 Pd at 2.92 Å, 4 Zr (2 at 2.94 and 2 at 3.03 Å) and 1 Hf at 3.15 Å", "Pd2": "4 As (1 at 2.51, 2 at 2.54 and 1 at 2.57 Å), 2 Ni at 2.71 Å, 1 Hf at 2.83 Å and 4 Zr (2 at 2.94 and 2 at 3.12 Å) [PdAs₄ tetrahedron, angles 100 to 113°]", "Pd3": "4 As (1 at 2.45, 2 at 2.51 and 1 at 2.67 Å), 2 Pd at 2.92 Å, 2 Zr at 3.00 and 3.25 Å and 2 Hf at 3.09 Å [PdAs₄ tetrahedron, angles 92 to 118°]", "As1": "2 Ni at 2.42 Å, 2 Pd at 2.57 and 2.64 Å and 4 Zr (2 at 2.71 and 2 at 2.94 Å)", "As2": "4 Pd (3 at 2.51 and 1 at 2.73 Å), 4 Zr (2 at 2.78 and 2 at 2.86 Å) and 1 Hf at 2.80 Å", "As3": "1 Ni at 2.40 Å, 3 Pd (2 at 2.57 and 1 at 2.67 Å), 2 Hf at 2.71 Å and 1 Zr at 2.82 Å", "As4": "3 Pd (1 at 2.45 and 2 at 2.54 Å), 1 Ni at 2.61 Å, 1 Zr at 2.64 Å and 2 Hf at 2.83 Å"}, "shortest_distances_of_other_pairs_Å": {"Hf–Hf": 3.89, "Ni–Ni": 3.89}, "lowest_mixture_of_other_formulas": [{"formula": "Zr3Pd4As4", "space_group": "Pm", "share_of_atoms": 0.397, "formation_energy_eV_per_atom": -0.934, "structure_is_from": "OQMD"}, {"formula": "Hf3Pd4As4", "space_group": "Pm", "share_of_atoms": 0.318, "formation_energy_eV_per_atom": -0.847, "structure_is_from": "OQMD"}, {"formula": "Zr2Ni3As3", "space_group": "Pnma", "share_of_atoms": 0.242, "formation_energy_eV_per_atom": -0.861, "structure_is_from": "OQMD"}, {"formula": "ZrAs", "space_group": "P6_3/mmc", "share_of_atoms": 0.026, "formation_energy_eV_per_atom": -1.332, "structure_is_from": "the Materials Project"}, {"formula": "HfPd3", "space_group": "P6_3/mmc", "share_of_atoms": 0.017, "formation_energy_eV_per_atom": -0.881, "structure_is_from": "the Materials Project"}], "energy_above_that_mixture_meV_per_atom": 17}, "structure": {"cell": {"a": 6.619, "b": 3.891, "c": 7.517, "beta": 90.29}, "sites": [["Hf", "1a", 0, 0, 0], ["Zr", "1b", 0.0711, 0.5, 0.6197], ["Zr", "1b", 0.5605, 0.5, 0.4807], ["Ni", "1b", 0.1557, 0.5, 0.2484], ["Pd", "1a", 0.3742, 0, 0.742], ["Pd", "1a", 0.9035, 0, 0.3659], ["Pd", "1b", 0.6701, 0.5, 0.8679], ["As", "1a", 0.2898, 0, 0.3986], ["As", "1a", 0.7805, 0, 0.6813], ["As", "1b", 0.2783, 0.5, 0.949], ["As", "1b", 0.7687, 0.5, 0.1822]], "relaxed_in": "r²SCAN", "before_relaxation": {"source": "a calculated one from the Open Quantum Materials Database", "space_group": "Pm", "cell": {"a": 6.642, "b": 3.919, "c": 7.592, "beta": 90.43}, "sites": [["Hf", "1a", 0, 0, 0], ["Zr", "1b", 0.072, 0.5, 0.6216], ["Zr", "1b", 0.5607, 0.5, 0.4846], ["Ni", "1b", 0.1558, 0.5, 0.2471], ["Pd", "1a", 0.3782, 0, 0.7492], ["Pd", "1a", 0.9018, 0, 0.3627], ["Pd", "1b", 0.6761, 0.5, 0.8707], ["As", "1a", 0.2874, 0, 0.4052], ["As", "1a", 0.7814, 0, 0.6802], ["As", "1b", 0.2793, 0.5, 0.9494], ["As", "1b", 0.7633, 0.5, 0.185]]}}, "notes_on_the_results": {"notes": ["Through its 5 As, Hf shares edges with 2 Hf, 2 Zr, 2 Ni and 4 Pd, and corners with 4 Zr and 8 Pd. Through its 5 As, Zr1 shares edges with 2 Hf, 4 Zr, 1 Ni and 5 Pd, and corners with 4 Zr (Zr–As–Zr 132 to 138°), 3 Ni and 5 Pd. Through its 5 As, Zr2 shares edges with 4 Zr, 1 Ni and 5 Pd, and corners with 4 Hf, 4 Zr (Zr–As–Zr 132 to 138°), 3 Ni and 5 Pd. Through its 4 As, Ni shares edges with 2 Hf, 2 Zr and 2 Pd, and corners with 6 Zr, 2 Ni (Ni–As–Ni 107°) and 6 Pd. Through its 4 As, Pd1 shares edges with 1 Hf, 4 Zr and 2 Pd, and corners with 3 Hf, 2 Zr, 4 Ni and 4 Pd (Pd–As–Pd 98 to 119°). Through its 4 As, Pd2 shares edges with 1 Hf, 4 Zr and 2 Ni, and corners with 3 Hf, 2 Zr and 8 Pd (Pd–As–Pd 100 to 129°). Through its 4 As, Pd3 shares edges with 2 Hf, 2 Zr and 2 Pd, and corners with 2 Hf, 6 Zr, 2 Ni and 6 Pd (Pd–As–Pd 102 to 129°).", "No lower state came from starting with parallel or opposed spins.", "It has no gap, as the valence and conduction bands overlap, by at least 0.28 eV.", "With spin–orbit coupling it has no gap, as the valence and conduction bands overlap by at least 0.25 eV. Without it there is none, as they overlap by at least 0.28 eV. The two overlaps come from different k-points, so a change in them needn't all be the coupling's."]}, "run_times": {"relaxation_and_ground_state": ["The learned potential PET-OMat, first guess at the structure, which DFT may not use (11 atoms): 11 s on 4 vCPUs (AMD EPYC).", "r²SCAN single point, 5 runs (11 atoms): from 44 s (180 k-points, light settings) to 61 s (54 k-points, spin-polarised) on 4 vCPUs (Intel Xeon), summing to 4.4 min.", "r²SCAN single point, 8 runs: from 11 s (11 atoms, 168 k-points, spin-polarised, light settings) to 36 s (22 atoms, 96 k-points, spin-polarised, light settings) on 16 vCPUs, summing to 3.4 min.", "r²SCAN relaxation (11 atoms, 210 k-points, 6 steps): 54 s on 16 vCPUs (Intel Xeon).", "r²SCAN single point with band energies, 3 runs (11 atoms, 240 k-points): from 20 s (bands at 44 k-points) to 54 s (bands at 1,081 k-points) on 16 vCPUs, summing to 2.1 min.", "r²SCAN single point with band energies (11 atoms, 240 k-points, bands at 10 k-points): 75 s on 4 vCPUs (Intel Xeon).", "r²SCAN single point with density of states (11 atoms, 96 k-points, 768-point k-mesh for the density of states): 15 s on 16 vCPUs (AMD EPYC).", "r²SCAN+SOC single point with density of states (11 atoms, 96 k-points, 768-point k-mesh for the density of states): 55 s on 16 vCPUs (AMD EPYC).", "r²SCAN+SOC single point with band energies (11 atoms, 96 k-points, bands at 14 k-points): 34 s on 16 vCPUs (AMD EPYC).", "Together these used 2.6 vCPU-hours."]}}